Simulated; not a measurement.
{"formula": "KNb8O14", "space_group": "Pbam", "property": "orbital make-up of the electronic states", "method": {"name": "r²SCAN, with Löwdin's projections of the states", "program": "our DFT code", "known_error": "In our tests on 61 crystals, our DFT code and VASP agreed within 0.05 eV on a centre and 1 point on a share nine times in ten, but another choice of orbitals often changes a share by 10 to 60% of itself, and typically moves a centre by 0.1 eV, or by 0.3 for an early metal's d and 0.7 for a metal's p."}, "notes": ["Our DFT code projects the states on free atoms' orbitals, made orthogonal by Löwdin's method, and our own script averages over energy, so counts and shares are approximate.", "A shell's centre is the mean energy of the middle 80% of its filled states, over all its element's atoms, and its marks are the means around their 10% and 90% points. Its count includes its share of the bonds, so a formally empty shell has one too.", "What a shell has below the lowest energy that is counted, as in the 2s bands of N, O and F, is left out, so its count can be short.", "Energies are from the Fermi level, and states are counted down to −12 eV, or −17 for K 3p. A shell may have gaps between its marks, so its centre is a mean and needn't be a level. Weight in a distant band can pull a mark far out, and the centre too.", "Densities of states are of both spins, and are converged to about 5%, except beside narrow peaks and in dips. Those at the Fermi level are averaged over about 0.1 eV, so beside a steep edge they take in its tail.", "The empty d shell of K isn't projected on, though those of Ca, Sr and Ba are. So the other atoms' figures take in part of that weight, and can read up to about a fifth higher than they would beside one of those three.", "The rest of the states lies in shells that aren't named, such as most elements' outer s, or in no orbital, as between the atoms. Most metals' empty p shells aren't projected on, so their neighbours' counts and shares take in part of that weight.", "The remaining notes are on the crystal's structure and ground state.", "Without a U, r²SCAN can turn an insulating oxide or halide with moments into a metal.", "r²SCAN can give a metal moments that are too large, or that the real one lacks, and can choose the wrong order."], "caution": "The crystal's structure or ground state is in some doubt; see the notes after the results.", "structure": {"cell": {"a": 9.353, "b": 10.275, "c": 5.913}, "sites": [["K", "2a", 0, 0, 0], ["Nb", "4g", 0.1211, 0.3331, 0], ["Nb", "4h", 0.1137, 0.8389, 0.5], ["Nb", "8i", 0.1264, 0.5761, 0.2338], ["O", "2b", 0, 0, 0.5], ["O", "2d", 0, 0.5, 0.5], ["O", "4g", 0.2458, 0.157, 0], ["O", "4h", 0.2313, 0.6775, 0.5], ["O", "8i", 0.0056, 0.7517, 0.2503], ["O", "8i", 0.2462, 0.9103, 0.2543]], "relaxed_in": "r²SCAN", "starting_structure": "a calculated one from the Materials Project"}, "values": {"filled_shells": {"K 3p": {"electrons_per_atom": 6.0, "centre_eV": -13.57, "lower_mark_eV": -13.6, "upper_mark_eV": -13.5}, "Nb 4d": {"electrons_per_atom": 3.1, "centre_eV": -3.82, "lower_mark_eV": -7.1, "upper_mark_eV": -0.4}, "O 2p": {"electrons_per_atom": 4.9, "centre_eV": -4.94, "lower_mark_eV": -7.0, "upper_mark_eV": -3.2}}, "states_at_the_fermi_level_per_eV_per_atom": 0.14, "mean_states_per_eV_per_atom_in_ranges_from_the_fermi_level": {"−1.5 to 0 eV": 0.32, "−0.3 to 0 eV": 0.29, "0 to 0.3 eV": 0.14, "0 to 1.5 eV": 0.22}, "shares_at_the_fermi_level_percent": {"Nb 4d": 80, "O 2p": 15, "the rest": 5}, "states_at_the_fermi_level_per_eV_per_atom_of_its_element": {"Nb 4d": 0.32, "O 2p": 0.035}}, "ground_state": {"method": "r²SCAN", "program": "our DFT code", "energy_above_hull_meV_per_atom": 0, "magnetic_order": "ferromagnetic", "kind_of_order_is_decided_in_this_method": false}, "notes_on_the_results": {"notes": ["Within 1.5 eV of the Fermi level the density of states, per eV and atom and averaged over about 0.1 eV, is highest (0.56) at −0.60 eV. It stays above half of that from −1.03 to −0.12 eV. Unaveraged, it is under 0.002, as in a gap or a very light band, from about −1.68 to −1.43 eV.", "The remaining notes are on the crystal's structure and ground state.", "The magnetic order is undecided, since the lowest states are too close to rank with confidence."]}, "run_times": {"this_property": ["Our DFT code, r²SCAN single point with density of states (46 atoms, 96 k-points, 539-point k-mesh for the density of states, spin-polarised): 7.0 min on 16 vCPUs (Intel Xeon)."]}}